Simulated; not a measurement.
{"formula": "Sc2Ti2O7", "space_group": "C2/m", "property": "surface energy and band edges", "of": {"face": "(1 1 0)", "termination": "O, with O at 0.16 Å and Sc at 0.61 Å beneath it as cut"}, "method": {"name": "r²SCAN on a slab, with HSE06 for the band edges that are marked so", "program": "dft", "known_error": "In our tests on ten faces, ionisation energies were on average 0.4 eV off in HSE06 and 0.8 in r²SCAN, and up to 1.1 and 1.7 too low (MgO), and seven faces' affinities 0.3 and 0.4 eV off on average, and up to 0.9 and 1.2; the surface energy is untested."}, "notes": ["The band edges are the crystal's own, and leave out the face's states in the gap.", "The cut breaks 14.2 Sc–O (2.16 to 2.17 Å) and 7.1 Ti–O (2.21 Å) bonds per nm², for the two new faces together.", "The slab is bare and stoichiometric. A learned potential (PET-OMat) chose its cut and starting positions, from which r²SCAN relaxed it, with its middle held. A reconstruction may have been missed.", "The remaining notes are on the crystal's structure and ground state.", "In a wide-gap oxide of Ti, V, Nb, Ta, Mo or W, the gap in r²SCAN is typically 0 to 15% below the measured edge of absorption, by our tests."], "caution": "Some of these results are doubtful; see the notes after them.", "structure": {"cell": {"a": 6.364, "b": 8.892, "c": 5.171, "beta": 100.38}, "sites": [["Sc", "4g", 0, 0.3126, 0], ["Ti", "4i", 0.2542, 0, 0.395], ["O", "2c", 0, 0, 0.5], ["O", "4i", 0.4318, 0, 0.7315], ["O", "8j", 0.2288, 0.1724, 0.1996]], "relaxed_in": "r²SCAN", "starting_structure": "a calculated one from the Materials Project", "slab": {"atoms": 33, "thickness_A": 15.4, "surface_cell": {"a": 5.17, "b": 5.47, "gamma": 84.0}}}, "values": {"surface_energy_J_per_m2": 1.26, "ionisation_energy_eV": 8.02, "electron_affinity_eV": 3.83, "ionisation_energy_hse06_eV": 8.76, "electron_affinity_hse06_eV": 3.33, "gap_at_face_eV": 3.48, "filled_surface_states_above_valence_top_eV": 0.71, "tensile_surface_stress_averaged_over_directions_N_per_m": 1.9, "outer_atoms_move_out_from_slab_middle_A": {"O": -0.04}}, "ground_state": {"method": "r²SCAN", "program": "dft", "energy_above_hull_meV_per_atom": 10, "magnetic_order": "none"}, "notes_on_the_results": {"notes": ["The surface stress isn't converged with thickness: a thinner slab gives 2.4 N/m."]}, "run_times": {"this_property": ["The learned potential PET-OMat, first guess at the structure, which DFT may not use (11 atoms): 10 s on 4 vCPUs (AMD EPYC).", "The learned potential PET-OMat, screening and relaxations of candidate slabs, 3 runs (at most 128 atoms): from 48 s (1 face) to 9.6 min (14 faces) on 16 vCPUs, summing to 11 min.", "r²SCAN relaxation in a fixed cell, 6 runs (cell with vacuum): from 10 s (22 atoms, 12 k-points, 5 steps) to 24 s (66 atoms, 9 k-points, 6 steps) on 16 vCPUs (AMD EPYC), summing to 1.7 min.", "r²SCAN single point, 5 runs (cell with vacuum): from 9 s (44 atoms, 6 k-points) to 24 s (66 atoms, 12 k-points) on 16 vCPUs (AMD EPYC), summing to 76 s.", "r²SCAN single point, 7 runs: from 8 s (11 atoms, 96 k-points) to 26 s (33 atoms, 16 k-points, cell with vacuum) on 4 vCPUs (AMD EPYC), summing to 95 s.", "r²SCAN single point with band energies, 3 runs (cell with vacuum): from 22 s (33 atoms, 16 k-points, bands at 38 k-points) to 44 s (55 atoms, 16 k-points, bands at 29 k-points) on 16 vCPUs (AMD EPYC), summing to 1.8 min.", "r²SCAN single point with band energies, 2 runs (11 atoms, bands at 1 k-point): 5 s (36 k-points) and 6 s (48 k-points) on 4 vCPUs (AMD EPYC).", "HSE06 single point with band energies (11 atoms, 36 k-points, bands at 7 k-points): 9 s on 16 vCPUs (AMD EPYC).", "HSE06 single point, 3 runs (cell with vacuum): from 2.5 min (22 atoms, 9 k-points) to 8.3 min (44 atoms, 6 k-points) on 16 vCPUs (AMD EPYC), summing to 14 min.", "Together these used 8.2 vCPU-hours.", "These runs were for 3 cuts of its faces together."]}}